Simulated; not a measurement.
{"formula": "Ba2YCu2F11", "space_group": "P3_2", "property": "electric field gradients and quadrupole couplings", "method": {"name": "r²SCAN+U (U = 3 eV on Cu)", "program": "dft", "known_error": "In our tests on 74 crystals, none a known magnet or with a U, 83 quadrupole couplings lay typically 10% from the measured ones, but small ones can be far off, and in four salts with nearly degenerate d orbitals Fe's Mössbauer splittings were mostly 1.6 to 3 times too large."}, "notes": ["The gradients are for atoms at rest. Vzz is the tensor's principal value of largest size. A coupling is the size of eQVzz/h, for the isotope's tabulated quadrupole moment Q (Stone, IAEA, INDC(NDS)-0833, 2021). A site's number counts its element's sites in the structure's order.", "The gradients are those of the magnetic state, whose order, uneven filling of the orbitals or slight distortion can give a site a gradient or an asymmetry that the structure's symmetry forbids. Where it makes a site's atoms differ, the largest is given. An NQR line leaves out the hyperfine field of that order, which would split it.", "The remaining notes are on the crystal's structure and ground state.", "In our tests on five chlorides and bromides, the gap in r²SCAN with a U was up to 1.5 eV too narrow. We have tested no fluoride, whose gap may be several eV too narrow.", "r²SCAN+U can choose the wrong magnetic order, or give one to a crystal that really has none."], "caution": "Some of these results are doubtful; see the notes after them.", "structure": {"cell": {"a": 7.747, "c": 13.156}, "sites": [["Ba", "3a", -0.0024, 0.1346, 0], ["Ba", "3a", 0.5164, 0.1956, 0.7972], ["Y", "3a", 0.1998, 0.5539, 0.237], ["Cu", "3a", 0.0501, 0.3994, 0.7402], ["Cu", "3a", 0.3379, 0.2853, 0.5689], ["F", "3a", 0.0225, 0.2662, 0.313], ["F", "3a", -0.0261, 0.3746, 0.1295], ["F", "3a", 0.0837, 0.5117, 0.6044], ["F", "3a", 0.0806, 0.1608, 0.5163], ["F", "3a", 0.0755, 0.7802, 0.0424], ["F", "3a", 0.1266, 0.4745, 0.8909], ["F", "3a", 0.2494, 0.6368, 0.4129], ["F", "3a", 0.2901, 0.1589, 0.1365], ["F", "3a", 0.3776, 0.3401, 0.941], ["F", "3a", 0.4631, 0.374, 0.4313], ["F", "3a", 0.5912, 0.3636, 0.6182]], "relaxed_in": "r²SCAN+U (U = 3 eV on Cu)", "starting_structure": "a calculated one from the Materials Project"}, "values": {"sites": {"Ba1": {"Vzz_1e21_V_per_m2": 8.07, "asymmetry": 0.54, "isotope": "137Ba", "quadrupole_coupling_size_MHz": 46.1, "highest_NQR_line_MHz": 24.1}, "Ba2": {"Vzz_1e21_V_per_m2": -5.94, "asymmetry": 0.88, "isotope": "137Ba", "quadrupole_coupling_size_MHz": 33.9, "highest_NQR_line_MHz": 19.0}, "Y": {"Vzz_1e21_V_per_m2": -8.82, "asymmetry": 0.26}, "Cu1": {"Vzz_1e21_V_per_m2": 22.4, "asymmetry": 0.75, "Vzz_axis": "towards a neighbouring F", "isotope": "63Cu", "quadrupole_coupling_size_MHz": 119, "highest_NQR_line_MHz": 64.8}, "Cu2": {"Vzz_1e21_V_per_m2": -17.9, "asymmetry": 0.89, "Vzz_axis": "at right angles to c", "isotope": "63Cu", "quadrupole_coupling_size_MHz": 95.3, "highest_NQR_line_MHz": 53.6}, "F1": {"Vzz_1e21_V_per_m2": -2.35, "asymmetry": 0.8}, "F2": {"Vzz_1e21_V_per_m2": -2.01, "asymmetry": 0.28}, "F3": {"Vzz_1e21_V_per_m2": 6.59, "asymmetry": 0.54}, "F4": {"Vzz_1e21_V_per_m2": 9.28, "asymmetry": 0.08}, "F5": {"Vzz_1e21_V_per_m2": 10.5, "asymmetry": 0.38}, "F6": {"Vzz_1e21_V_per_m2": 3.61, "asymmetry": 0.19}, "F7": {"Vzz_1e21_V_per_m2": 4.43, "asymmetry": 0.78}, "F8": {"Vzz_1e21_V_per_m2": 5.99, "asymmetry": 0.17}, "F9": {"Vzz_1e21_V_per_m2": 2.23, "asymmetry": 0.27}, "F10": {"Vzz_1e21_V_per_m2": 9.14, "asymmetry": 0.5}, "F11": {"Vzz_1e21_V_per_m2": 9.63, "asymmetry": 0.22}}}, "ground_state": {"method": "r²SCAN+U", "program": "dft", "energy_above_hull_meV_per_atom": 50, "magnetic_order": "ferrimagnetic"}, "notes_on_the_results": {"notes": ["By Löwdin's projections, Cu1's d orbitals hold 9.16 electrons, and dxy + dx²−y² − (dxz + dyz)/2 − dz² is +0.69, with z along the axis of Vzz; Cu2's d orbitals hold 9.17 electrons, and dxy + dx²−y² − (dxz + dyz)/2 − dz² is −0.68, with z along the axis of Vzz. These counts move charge from anions to cations, so they compare only between sites with like neighbours, and to about 0.03 electron. A positive imbalance makes Vzz more positive, but uneven p orbitals, which aren't counted, often outweigh it.", "Where the asymmetry is near 1, Vzz's sign and axis say little.", "The remaining notes are on the crystal's structure and ground state.", "The crystal's relaxation moved far from the starting structure.", "Its opposed Cu moments are equal, as in an antiferromagnet, and it counts as ferrimagnetic only because no symmetry relates their sites.", "The electrons with a U may settle in several states, and this is the lowest that a search found in this cell."]}, "run_times": {"this_property": ["r²SCAN+U single point with electric field gradients (48 atoms, 72 k-points, spin-polarised): 88 s on 16 vCPUs (AMD EPYC).", "r²SCAN+U single point (48 atoms, 72 k-points, spin-polarised): 2.0 min on 16 vCPUs (AMD EPYC).", "Together these used 55 vCPU-minutes."]}}